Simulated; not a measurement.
{"formula": "PbSnTe2", "space_group": "P4/mmm", "property": "vacancy", "of": {"defect": "Te vacancy", "site": ["Te", "1b", 0, 0, 0.5], "charge": 0}, "method": {"name": "r²SCAN+rVV10 supercell, relaxed in a fixed cell", "program": "dft", "known_error": "In 25 pure metals the vacancy's energy was 0.3 eV from the measured one on average and up to 1.1 eV off, and five vacancies other than O's in compounds with a gap were 0.2 to 1.1 eV too low; no alloy or metallic compound was checked, and of magnetic compounds only two oxides, whose O vacancies were 0.3 and 0.9 eV too high."}, "notes": ["It is in a supercell of 64 atoms that repeats every 12.8 Å.", "In the compound the chemical potential of Te is at most its element's, and wherever it is lower, the vacancy costs less by as much.", "Only the neutral defect was calculated, though in a crystal with a gap a charged one may cost less.", "An element's sites are numbered in the order in which the structure lists them.", "The values leave out spin–orbit coupling.", "The remaining notes are on the crystal's structure and ground state.", "Without spin–orbit coupling, the gap in r²SCAN+rVV10 of a compound of Pb, Bi or Po can be far wider than the real one, as it is in PbTe and Bi₂Te₃.", "With spin–orbit coupling a gap in r²SCAN+rVV10 is usually too narrow, so it needn't be nearer the real one than the gap without."], "structure": {"cell": {"a": 4.537, "c": 6.414}, "sites": [["Pb", "1a", 0, 0, 0], ["Sn", "1d", 0.5, 0.5, 0.5], ["Te", "1b", 0, 0, 0.5], ["Te", "1c", 0.5, 0.5, 0]], "relaxed_in": "r²SCAN+rVV10", "starting_structure": "an ordered model of a disordered alloy, made by putting other elements into a structure from the Materials Project or the Crystallography Open Database and relaxing it with the learned potential PET-OMat"}, "values": {"formation_energy_with_its_atom_put_in_its_element_eV": 2.26, "the_same_with_no_atom_moved_eV": 2.59, "element_as": "trigonal Te (space group P3_121)", "change_of_net_moment_muB": 0.0}, "ground_state": {"method": "r²SCAN+rVV10", "program": "dft", "energy_above_hull_meV_per_atom": 8, "magnetic_order": "none"}, "notes_on_the_results": {"notes": ["Of the sites that DFT relaxed, the cheapest is Te1.", "Relaxing moves the nearest atoms: 2 Pb by between 0.22 Å inwards and 0.06 Å outwards; 4 Sn by between 0.58 Å inwards and 0.12 Å outwards. The only distance that shortens by 0.4 Å or more, to under 3.6 Å, is Sn–Sn, from 4.54 to 3.34 Å.", "The crystal's gap in r²SCAN+rVV10 is 0.13 eV, and the vacancy leaves no level deep in it, and no free electrons or holes. Its filled levels lie in the valence band or near it, so any electrons that it frees lie that low, which doesn't rule out a deep donor.", "The vacancy is set against the supercell relaxed without it, which lies 0.10 eV under the undistorted crystal. A learned potential (PET-OMat) gave DFT its first guesses. It also pushed the atoms around this vacancy to look for other minima, and the lowest that it reached in that way led DFT to the form that counts. Such a search can miss a still lower one. Also relaxed: Te2 from a pushed guess, 0.09 eV higher (its largest move is Pb's 0.57 Å and its shortest new contact is Pb–Pb at 3.57 Å); Te2 from its first guess, 0.24 eV higher (its largest move is Pb's 0.16 Å); Te1 from its first guess, 0.28 eV higher (its largest move is Pb's 0.80 Å)."]}, "run_times": {"this_property": ["The learned potential PET-OMat, relaxations of a supercell with a vacancy (63 atoms, 2 defect positions): 39 s on 16 vCPUs (AMD EPYC).", "r²SCAN+rVV10 relaxation in a fixed cell, 6 runs (9 k-points): from 44 s (63 atoms, 5 steps) to 3.6 min (63 atoms, 10 steps) on 16 vCPUs (AMD EPYC), summing to 11 min.", "r²SCAN+rVV10 single point, 15 runs: from 19 s (63 atoms, 9 k-points) to 2.2 min (64 atoms, 16 k-points) on 16 vCPUs (AMD EPYC), summing to 18 min.", "r²SCAN+rVV10 single point (4 atoms, 144 k-points): 5 s on 4 vCPUs (AMD EPYC).", "Together these used 8.1 vCPU-hours.", "Its runs, timed or not, include those on the perfect crystal, but not any shared ones behind its element's energy."]}}